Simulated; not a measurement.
{"formula": "SrMn6O12", "space_group": "C2/m", "property": "magnetic ground state among collinear orders", "method": {"name": "r²SCAN+U (U = 1.7 eV on Mn)", "program": "dft", "known_error": "On oxides and halides with a U in our tests, it told rightly whether a magnet has a net moment or is an antiferromagnet in 158 of 184, missed measured ordered moments by 0.3 μB on average, and gave an order to 10 of 11 that really have none. Its competing phases and elements may have used any of our builds. Put on one zero, their energies agreed within 0.13 meV per atom in nine of ten, but about one magnetic run in fifty ended in another state."}, "notes": ["The moments are spins alone, and a site's is that within a sphere whose radius is about 0.4 of its atom's shortest bond.", "A label such as Mn1 counts that element's sites, in the structure's order.", "In our tests on oxides, the gap in r²SCAN with a U missed measured ones by 0.5 eV on average, and was about as often too wide as too narrow."], "caution": "Some of these results are doubtful; see the notes after them.", "values": {"magnetic_order": "antiferromagnetic", "kind_of_order_is_decided_in_this_method": true, "net_moment_μB_per_formula_unit": 0.0, "site_moments_μB": {"Mn1": [2.6, -2.6], "Mn2": [2.81, -2.81], "Mn3": [2.67, -2.67], "Mn4": [3.23, -3.23], "O3": [0.04, -0.04], "O4": [0.04, -0.04], "O7": [0.05, -0.05], "O8": [0.05, -0.05]}, "list_of_orders": [{"order": "the ground state's order (spins opposed in all of the Mn1–Mn4 pairs at 2.88 Å, none of the Mn3–Mn3 pairs at 2.90 Å, none of the Mn1–Mn4 pairs at 3.00 Å and none of the Mn2–Mn4 pairs at 3.36 Å)", "energy_meV_per_magnetic_atom": -3.3}, {"order": "parallel spins", "energy_meV_per_magnetic_atom": 0}, {"order": "spins opposed in all of the Mn1–Mn4 pairs at 2.88 Å, none of the Mn3–Mn3 pairs at 2.90 Å, none of the Mn1–Mn4 pairs at 3.00 Å and all of the Mn2–Mn4 pairs at 3.36 Å", "energy_meV_per_magnetic_atom": 1.0}]}, "structure": {"cell": {"a": 13.386, "b": 8.633, "c": 9.561, "beta": 131.48}, "sites": [["Sr", "4g", 0, 0.2265, 0], ["Mn", "4i", 0.1621, 0, 0.8174], ["Mn", "4i", 0.361, 0, 0.5396], ["Mn", "8j", 0.1447, 0.1665, 0.4733], ["Mn", "8j", 0.1629, 0.3324, 0.8158], ["O", "4i", 0.1378, 0, 0.5956], ["O", "4i", 0.1679, 0, 0.3608], ["O", "4i", 0.1968, 0, 0.0487], ["O", "4i", 0.4549, 0, 0.2577], ["O", "8j", 0.0385, 0.1634, 0.7354], ["O", "8j", 0.1363, 0.3361, 0.5848], ["O", "8j", 0.1625, 0.3265, 0.3499], ["O", "8j", 0.2138, 0.3344, 0.082]], "relaxed_in": "r²SCAN+U (U = 1.7 eV on Mn)", "starting_structure": "a guess, made by putting other elements into another crystal's structure, and relaxing or resizing it with learned potentials"}, "ground_state": {"method": "r²SCAN+U", "program": "dft", "energy_above_hull_meV_per_atom": 0}, "notes_on_the_results": {"notes": ["By their coarse meshes of k-points, the list's energies can be several meV off.", "Spins are opposed in all of the Mn1–Mn4 pairs at 2.87 Å and in none of the Mn3–Mn3 pairs at 2.87 Å.", "This is the lowest state found from 42 collinear starts. The list's distances and energies, per Mn, are from rougher runs with fewer k-points, on the structure relaxed from parallel spins. With the two compared states relaxed and with the full k-points, this state lies 4.4 meV per Mn below parallel spins. The list leaves out further states, from +1.5 up.", "The electrons with a U may settle in several states, and this is the lowest that a search found in this cell."]}}